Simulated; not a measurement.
{"formula": "AgSnF5", "space_group": "C2/c", "property": "refractive index and optical absorption", "method": {"name": "r²SCAN by independent particles, moved to HSE06's gap, without excitons, local fields, phonons or spin–orbit coupling", "program": "dft", "known_error": "In our tests on 54 crystals with direct gaps over 1.2 eV, it missed the refractive index measured below the gap by 3% on average, while Abbe numbers were about a quarter too high, and absorption near the edge was often only half the measured."}, "notes": ["The onsets share the error of HSE06's gap. In our tests on 80 compounds of Cu or Ag, HSE06 missed the measured gap by 0.35 eV on average, and was usually too narrow.", "The remaining notes are on the crystal's structure and ground state.", "r²SCAN puts Cu's and Ag's filled d levels too high, so such a compound's gap is typically 1 to 2 eV too narrow, and can close."], "caution": "Some of these results are doubtful; see the notes after them.", "values": {"refractive_index_at_long_wavelengths": 1.5, "electronic_permittivity": 2.26, "refractive_index_at_589_nm": 1.52, "refractive_index_at_589_nm_by_polarisation": {"at 4° from c": 1.5, "along b": 1.52, "nearly perpendicular to the bc plane": 1.56}, "birefringence_at_long_wavelengths": 0.049, "birefringence_at_589_nm": 0.06, "abbe_number": 35, "onset_of_direct_absorption_at_1_per_μm_eV": 3.74, "onset_above_band_gap_eV": 0.47, "onset_of_direct_absorption_at_10_per_μm_eV": 6.91, "direct_absorption_at_589_nm_per_μm": 0, "efficiency_of_an_ideal_solar_cell_0.5_μm_thick_by_direct_absorption_percent": 0.8}, "structure": {"cell": {"a": 9.198, "b": 6.723, "c": 8.168, "beta": 113.83}, "sites": [["Ag", "4e", 0, 0.4852, 0.25], ["Sn", "4a", 0, 0, 0], ["F", "4e", 0, 0.0305, 0.25], ["F", "8f", 0.0453, 0.2842, 1.003], ["F", "8f", 0.2248, 0.0605, 0.6089]], "relaxed_in": "r²SCAN", "starting_structure": "a calculated one from the Alexandria database"}, "ground_state": {"method": "r²SCAN", "program": "dft", "energy_above_hull_meV_per_atom": 2, "magnetic_order": "none"}, "notes_on_the_results": {"notes": ["Every transition is moved up by 1.43 eV, which makes the least direct gap 3.27 eV, as in HSE06. That is also its band gap.", "The transition across r²SCAN's least direct gap, at Γ, is forbidden or nearly so: its Kane energy 2|p|²/m is under 0.01 eV. No transition at that point up to 3.0 eV higher has a mean Kane energy of 1 eV.", "Direct absorption that is under 1 per μm, but can still matter in a thick piece, begins at the least direct gap of 3.27 eV.", "Some polarisation reaches 1 per μm at 3.55 eV, and at 3.96 eV all of them do, a spread of 0.41 eV. The first polarisation lies nearly perpendicular to the bc plane and the last along b, 90° apart.", "Up to 10 eV, the mean ε₂, smoothed, has a peak of 0.55 at 5.1 eV.", "Spin–orbit coupling, which is left out, narrows the least direct gap by 0.08 eV, and may move the onsets by as much."]}, "run_times": {"this_property": ["HSE06 single point with band energies (14 atoms, 48 k-points, bands at 3 k-points): 23 s on 16 vCPUs (AMD EPYC).", "r²SCAN single point with independent-particle optics, 2 runs (14 atoms, 75 k-points): 13 s (1 k-point for the optics, 22 empty bands) and 2.8 min (48 empty bands) on 4 vCPUs (AMD EPYC).", "Together these used 18 vCPU-minutes."]}}